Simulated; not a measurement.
{"formula": "ErAu", "space_group": "Pm-3m", "property": "relaxed structure and ground state", "method": {"name": "vdW-DF3-opt2", "program": "VASP 6.6.1", "in_general": "The crystal is relaxed with density functional theory in VASP, a plane-wave PAW code, using vdW-DF3-opt2, a nonlocal van der Waals functional, with spin. DFT starts from a learned potential's guess (PET-MAD or PET-OMat) where that lies near the starting structure, and from the starting structure too where the guess goes far. A few collinear magnetic orders are tried wherever a moment survives, and the relaxation keeps the starting symmetry unless such an order lowers it. All this is at 0 K, for perfectly ordered crystals, without zero-point energy, spin–orbit coupling or a Hubbard U. VASP gives the energies, forces and stresses, and our own optimiser moves the atoms and the cell, with the stress corrected for the finite cutoff.", "caveats": ["Holding 4f in the core can leave false steps in formation energy against La and Lu, which keep it in the valence. We haven't measured them in vdW-DF3-opt2. A frozen 4f shell overstates the lanthanides' contraction. In our r²SCAN tests against measured cells, insulators' volumes were typically 2% too large with Pr or Nd and 1 to 2% too small with Dy to Tm, against 0.5% too large with Y, La or Lu.", "Our PAW files hold the 4f electrons of Er in the core, as those of a trivalent ion, so its 4f moments and levels are left out unless a method treats that shell by name."]}, "notes": ["Er is calculated as trivalent, with its 4f electrons held in the core, so their moment and levels are left out.", "Holding 4f in the core can leave false steps in formation energy against La and Lu, which keep it in the valence. We haven't measured them in vdW-DF3-opt2. A frozen 4f shell overstates the lanthanides' contraction. In our r²SCAN tests against measured cells, insulators' volumes were typically 2% too large with Pr or Nd and 1 to 2% too small with Dy to Tm, against 0.5% too large with Y, La or Lu."], "values": {"volume_Å3_per_atom": 21.98, "density_g_per_cm3": 13.76, "formation_energy_eV_per_atom": -0.93, "band_gap_eV": 0.0, "magnetic_order_without_4f_moments": "none"}, "structure": {"cell": {"a": 3.529}, "sites": [["Er", "1a", 0, 0, 0], ["Au", "1b", 0.5, 0.5, 0.5]], "relaxed_in": "vdW-DF3-opt2", "starting_structure": "a measured one from the Crystallography Open Database", "before_relaxation": {"space_group": "Pm-3m", "cell": {"a": 3.535}, "sites": [["Er", "1a", 0, 0, 0], ["Au", "1b", 0.5, 0.5, 0.5]]}}, "measured": ["Measured at an unlisted temperature: a = 3.535 Å (McMasters et al., Journal of the Less Common Metals, 1971; COD 1510124). The relaxed volume is 0.5% smaller."], "notes_on_the_results": {"notes": ["Relaxed ErAu: space group Pm-3m, 2 atoms in the primitive cell, 21.98 Å³ per atom, 13.76 g/cm³", "Neighbours: Er has 8 Au at 3.06 Å and 6 Er at 3.53 Å. Au has 8 Er at 3.06 Å and 6 Au at 3.53 Å.", "Formation energy: −0.930 eV per atom, from hcp Er (space group P6_3/mmc) and fcc Au (space group Fm-3m).", "Magnetism: no moments. No lower state came from starting with parallel or opposed spins. Er's 4f moment is left out, since its 4f electrons are held in the core.", "Band gap (vdW-DF3-opt2): none, so it is a metal. The density of states at the Fermi level, averaged over about 0.1 eV, is 0.49 per eV per atom."]}, "run_times": {"this_calculation": ["VASP, vdW-DF3-opt2 single point, 7 runs (light settings): from 9 s (2 atoms, 5×5×5 k-mesh, spin-polarised) to 59 s (4 atoms, 512 k-points, spin-polarised) on 16 vCPUs, summing to 3.3 min.", "The learned potential PET-OMat, finite-difference Hessian to precondition DFT's relaxation, 2 runs (2 atoms): 9 to 12 s each on 4 vCPUs (Intel Xeon).", "VASP, vdW-DF3-opt2 relaxation, 2 runs (2 atoms, 3 steps): 40 s (2,916 k-points) and 53 s (11×11×11 k-mesh) on 16 vCPUs (AMD EPYC).", "VASP, vdW-DF3-opt2 single point with band energies (2 atoms, 11×11×11 k-mesh, bands at 118 k-points): 29 s on 16 vCPUs (AMD EPYC).", "Together these used 86 vCPU-minutes."]}}